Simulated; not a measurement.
{"material": "amorphous In₈₁Sn₁₉ oxide", "family": "amorphous oxide semiconductors", "design": {"base": "In", "second": "Sn", "second_percent": 19, "third": null, "third_percent": 0, "fourth": null, "fourth_percent": 0}, "nominal_atomic_percent": {"In": 31.21, "O": 61.46, "Sn": 7.32}, "method": "One cell of this glass, which learned potentials quenched from the melt and DFT then relaxed. One cell's values scatter about the glass's. Springs kept the hot anions from pairing. So fast a quench leaves more disorder than a real glass has, and the composition may really crystallise or unmix. VASP then calculated the cells in r²SCAN+rVV10 at one k-point, without spin. A cell counts as relaxed if no force is over 0.15 eV/Å. A learned potential proposes how the ions follow a strain or a field, and directions in which it slides are pinned. That can leave one cell's modulus a fifth too high. The moduli are Voigt's averages, an upper bound. Neighbours are counted within 1.32 times the cation's usual distance to its three nearest anions, and their means are over the cations. The mean bond length averages each kind of bond's median. The formation energy is from the elements' crystals and molecules, whose runs had their own cutoff and k-meshes, with no correction. The electrons' responses are plain r²SCAN's. ε∞ is from our DFT code, by perturbation theory on a 3×3×3 mesh, with the cells as VASP had relaxed them. The ions' part of κ is VASP's, with Born charges from a finite field at one k-point. The spectrum is VASP's, of independent electrons on a 3×3×3 mesh, with the empty bands raised by HSE06's shift. Tauc's line is fitted where α is 30,000 to 200,000 per cm, and no gap is given where it ends well below the cells' lowest transitions. The index is at 633 nm, from our DFT code's ε∞, with that spectrum's dispersion.", "check_against_measurements": {"summary": "Against measurements on dense films and bulk glasses of oxides and oxynitrides, this method's mean error, and its root-mean-square error in a change, were: density 1% low and 5% (45 cases); Young's modulus 18% low and 21% (29 cases); index 1% high and 3% (34 cases); dielectric constant κ 3% low and 37% (76 cases); Tauc gap 13% low and 23% (31 cases, and 1 with no value). Over amorphous materials of all sorts, they were 1% high and 2% for 50 bond lengths, and 1% high and 13% for 53 coordination numbers. No formation energy or thermal conductivity was compared. Those cases had ε∞ from VASP's finite field at one k-point, so the index and κ with our DFT code's ε∞ haven't been compared with measurements.", "properties": {"density": {"bar": "met", "least_change_taken_as_resolved": "12%"}, "Young's modulus": {"bar": "missed, with an error in a change of 21% (23% among films), against a bar of 11% and 64% for predicting no change", "least_change_taken_as_resolved": "26%"}, "refractive index": {"bar": "missed, with an error in a change of 4.1% among films, against a bar of 3.5% and 19% for predicting no change", "least_change_taken_as_resolved": "7%"}, "dielectric constant κ": {"bar": "missed, with an error in a change of 37% (45% among films), against a bar of 15% and 90% for predicting no change", "least_change_taken_as_resolved": "57%"}, "mean bond length": {"bar": "missed, with an error in a change of 2.7% among films, against a bar of 2% and 22% for predicting no change", "least_change_taken_as_resolved": "4%"}, "mean coordination number": {"bar": "missed, with an error in a change of 13% (15% among films), against a bar of 10% and 69% for predicting no change", "least_change_taken_as_resolved": "17%"}}}, "atoms_in_the_cell": {"In": 32, "O": 62, "Sn": 7}, "density_g_per_cm3": 6.729, "youngs_modulus_gpa": 97.714, "mean_coordination": 5.667, "mean_bond_length_angstrom": 2.134, "formation_energy_ev_per_atom": -1.765, "static_dielectric_constant": 16.396, "refractive_index": 2.184, "bulk_modulus_gpa": 104.75, "shear_modulus_gpa": 36.338, "electronic_dielectric_constant": 4.444, "hse06_gap_between_levels_at_gamma_ev": 2.078, "failures": [], "structure_from_the_learned_potential": {"cubic_cell_side_angstrom": 11.084, "positions_angstrom": {"In": [[4.663, 9.673, 2.569], [2.556, 2.373, 2.104], [5.879, 5.54, 8.33], [8.68, 10.341, 2.747], [0.056, 8.016, 9.548], [6.368, 3.082, 5.55], [0.945, 2.476, 10.437], [0.534, 10.688, 1.196], [8.816, 7.142, 4.576], [5.188, 9.064, 8.258], [4.495, 4.936, 2.824], [2.163, 10.649, 8.783], [8.876, 4.716, 6.646], [3.298, 4.726, 5.788], [5.905, 1.819, 2.367], [3.708, 1.377, 4.845], [0.449, 2.555, 6.924], [5.507, 7.641, 5.178], [8.722, 1.597, 7.591], [0.437, 4.694, 3.801], [6.004, 0.985, 9.054], [3.437, 2.633, 8.278], [0.996, 5.469, 0.771], [2.896, 8.493, 0.059], [11.017, 10.253, 5.369], [0.459, 7.105, 6.201], [9.311, 4.974, 9.796], [2.392, 5.493, 9.008], [6.124, 7.068, 11.03], [8.264, 8.035, 7.606], [9.667, 1.773, 4.277], [8.173, 9.887, 10.584]], "O": [[8.133, 1.199, 9.653], [0.308, 4.43, 10.115], [4.334, 2.836, 6.284], [3.437, 9.027, 9.257], [6.3, 9.325, 3.914], [1.802, 5.977, 4.802], [7.331, 6.803, 5.882], [8.407, 11.059, 4.69], [8.649, 5.968, 2.707], [1.958, 1.093, 0.671], [4.177, 0.62, 2.595], [1.369, 1.534, 8.581], [9.854, 9.531, 0.935], [0.925, 3.762, 1.978], [9.076, 3.94, 0.529], [1.095, 9.696, 10.358], [3.683, 8.45, 3.981], [5.373, 2.958, 9.224], [10.474, 1.243, 0.189], [5.968, 1.345, 4.398], [6.298, 10.158, 9.718], [3.196, 3.254, 3.888], [4.775, 8.443, 0.944], [7.098, 5.086, 10.045], [8.496, 2.892, 5.6], [1.4, 9.7, 7.063], [2.839, 3.643, 10.06], [9.372, 9.073, 9.058], [4.553, 5.824, 10.227], [4.328, 3.29, 1.418], [4.52, 10.74, 5.775], [6.804, 1.087, 7.038], [7.611, 0.224, 1.244], [3.988, 0.617, 8.496], [9.212, 6.186, 8.09], [1.17, 8.541, 4.751], [6.898, 4.314, 7.089], [7.708, 8.129, 0.699], [1.985, 9.113, 1.886], [10.179, 5.662, 5.249], [6.75, 9.305, 6.789], [9.383, 8.497, 3.246], [0.221, 6.613, 2.458], [1.932, 3.927, 7.236], [1.793, 6.86, 10.56], [2.875, 6.085, 2.071], [4.782, 5.743, 4.689], [6.471, 7.495, 8.846], [6.331, 3.762, 3.448], [6.072, 5.409, 1.395], [10.329, 0.861, 6.448], [0.24, 2.931, 4.838], [8.598, 2.453, 2.567], [10.636, 0.081, 3.272], [6.742, 2.763, 0.714], [2.02, 0.125, 4.903], [10.177, 6.665, 10.957], [9.851, 8.448, 6.08], [4.096, 8.184, 6.621], [9.813, 3.333, 8.044], [0.983, 6.824, 8.098], [3.966, 5.482, 7.614]], "Sn": [[8.651, 1.913, 0.474], [6.559, 10.779, 5.459], [2.892, 9.513, 5.679], [7.736, 4.327, 2.058], [1.997, 7.508, 3.187], [5.309, 4.062, 10.885], [9.474, 7.508, 1.514]]}}, "structure_relaxed_by_dft": {"cubic_cell_side_angstrom": 11.07, "positions_angstrom": {"In": [[4.668, 9.663, 2.581], [2.569, 2.365, 2.078], [5.876, 5.56, 8.286], [8.671, 10.324, 2.76], [0.059, 7.998, 9.519], [6.364, 3.062, 5.541], [0.944, 2.478, 10.422], [0.537, 10.67, 1.196], [8.764, 7.134, 4.578], [5.181, 9.09, 8.273], [4.486, 4.927, 2.796], [2.159, 10.628, 8.804], [8.881, 4.697, 6.638], [3.288, 4.7, 5.752], [5.925, 1.782, 2.344], [3.703, 1.369, 4.815], [0.46, 2.536, 6.912], [5.459, 7.626, 5.17], [8.716, 1.591, 7.588], [0.408, 4.684, 3.779], [6.007, 0.993, 9.049], [3.44, 2.615, 8.25], [0.991, 5.459, 0.756], [2.894, 8.446, 0.081], [10.977, 10.225, 5.375], [0.442, 7.077, 6.183], [9.297, 4.968, 9.774], [2.395, 5.481, 8.979], [6.114, 7.067, 11.014], [8.252, 8.035, 7.605], [9.663, 1.767, 4.27], [8.166, 9.884, 10.583]], "O": [[8.139, 1.19, 9.649], [0.304, 4.424, 10.089], [4.329, 2.818, 6.257], [3.439, 9.014, 9.28], [6.31, 9.302, 3.922], [1.789, 5.959, 4.78], [7.28, 6.835, 5.903], [8.423, 11.03, 4.715], [8.631, 5.962, 2.715], [1.969, 1.078, 0.645], [4.157, 0.625, 2.595], [1.374, 1.525, 8.575], [9.832, 9.527, 0.942], [0.939, 3.75, 1.963], [9.064, 3.953, 0.531], [1.083, 9.671, 10.361], [3.672, 8.447, 3.987], [5.366, 2.956, 9.194], [10.467, 1.248, 0.205], [5.984, 1.326, 4.376], [6.274, 10.167, 9.769], [3.195, 3.261, 3.869], [4.777, 8.429, 0.963], [7.091, 5.073, 10.002], [8.492, 2.887, 5.585], [1.388, 9.679, 7.086], [2.839, 3.634, 10.033], [9.355, 9.056, 9.064], [4.541, 5.825, 10.2], [4.32, 3.288, 1.386], [4.519, 10.718, 5.739], [6.79, 1.12, 7.026], [7.576, 0.241, 1.284], [3.997, 0.593, 8.474], [9.22, 6.188, 8.065], [1.162, 8.532, 4.758], [6.894, 4.325, 7.053], [7.704, 8.112, 0.705], [1.967, 9.092, 1.894], [10.145, 5.653, 5.22], [6.77, 9.366, 6.856], [9.374, 8.481, 3.257], [0.218, 6.601, 2.449], [1.932, 3.915, 7.21], [1.781, 6.842, 10.528], [2.877, 6.099, 2.048], [4.762, 5.739, 4.66], [6.466, 7.507, 8.847], [6.313, 3.744, 3.43], [6.076, 5.406, 1.379], [10.323, 0.849, 6.459], [0.242, 2.934, 4.831], [8.605, 2.466, 2.565], [10.636, 0.078, 3.267], [6.734, 2.755, 0.692], [2.0, 0.144, 4.936], [10.158, 6.656, 10.941], [9.824, 8.429, 6.074], [4.091, 8.192, 6.639], [9.809, 3.324, 8.04], [1.0, 6.813, 8.07], [3.963, 5.461, 7.575]], "Sn": [[8.647, 1.922, 0.479], [6.562, 10.766, 5.465], [2.874, 9.509, 5.695], [7.724, 4.325, 2.059], [1.989, 7.495, 3.194], [5.31, 4.062, 10.851], [9.468, 7.501, 1.518]]}}, "run_times": ["r²SCAN response to a field in our DFT code, 4 runs (101 to 104 atoms): 30 to 38 s each on one H100."]}